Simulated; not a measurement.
{"formula": "Pd2MnSn", "space_group": "Fm-3m", "property": "surface energy and work function", "of": {"face": "(1 0 0)", "terminations": ["MnSn, with 2 Pd at 1.60 Å beneath it as cut", "2 Pd, with MnSn at 1.60 Å beneath it as cut"]}, "method": {"name": "r²SCAN on a slab", "program": "dft", "known_error": "In our r²SCAN tests on four faces of Fe and Ni, work functions were 0.25 to 1.0 eV too low, and Fe's mean surface energy matched measurement; other magnets' are untested."}, "notes": ["The slab was started in the crystal's magnetic order, and no other was tried at the face.", "The surface stress is rough: in our test on one face of a metal, it went from 0.8 to 1.9 N/m with the mesh and the thickness.", "The moments are sizes, for each element's outermost atoms, however deep those lie. Each is within a sphere whose radius is about 0.4 of its atom's shortest bond, so a change in that bond at the face changes the value by that alone.", "The cut breaks 19.6 Pd–Mn (2.77 Å), 19.6 Pd–Sn (2.77 Å), 9.8 Mn–Sn (3.19 Å) and 9.8 Pd–Pd (3.19 Å) bonds per nm², for the two new faces together.", "The slab's two sides differ, so its energy and stress are their means, and any pair of numbers is in the order of the terminations.", "The slab is bare and stoichiometric. A learned potential (PET-OMat) chose its cut and starting positions, from which r²SCAN relaxed it, with its middle held. A reconstruction may have been missed, and no other thickness was tried.", "The values leave out spin–orbit coupling.", "The remaining notes are on the crystal's structure and ground state.", "r²SCAN can give a metal moments that are too large, or that the real one lacks, and can choose the wrong order."], "structure": {"cell": {"a": 6.39}, "sites": [["Pd", "8c", 0.25, 0.25, 0.25], ["Mn", "4a", 0, 0, 0], ["Sn", "4b", 0.5, 0.5, 0.5]], "relaxed_in": "r²SCAN", "starting_structure": "a measured one from the Crystallography Open Database", "slab": {"atoms": 16, "thickness_A": 12.8, "surface_cell": {"a": 4.52, "b": 4.52, "gamma": 90.0}}}, "values": {"mean_surface_energy_J_per_m2": 1.44, "work_function_eV": [4.09, 4.56], "mean_tensile_surface_stress_averaged_over_directions_N_per_m": 1.8, "outer_atoms_move_out_from_slab_middle_A": [{"Mn": -0.1, "Sn": 0.06}, {"Pd": -0.13}], "moment_within_spheres_of_topmost_atoms_μB": [{"Mn": 4.33}, {"Mn": 4.19}], "their_moment_within_spheres_in_the_crystal_μB": [{"Mn": 4.21}, {"Mn": 4.21}]}, "ground_state": {"method": "r²SCAN", "program": "dft", "energy_above_hull_meV_per_atom": 0, "magnetic_order": "ferromagnetic"}, "notes_on_the_results": {"notes": ["Another cut of this face gives 1.46 J/m²."]}, "run_times": {"this_property": ["The learned potential PET-OMat, first guess at the structure, which DFT may not use (4 atoms): 10 s on 4 vCPUs (AMD EPYC).", "The learned potential PET-OMat, screening and relaxations of candidate slabs, 3 runs (at most 96 atoms): from 25 s (1 face) to 52 s (8 faces) on 16 vCPUs, summing to 1.9 min.", "r²SCAN relaxation in a fixed cell, 2 runs (spin-polarised, cell with vacuum): 4 s (20 atoms, 48 k-points, 5 steps) and 5 s (24 atoms, 40 k-points, 4 steps) on one H100 GPU.", "r²SCAN relaxation in a fixed cell, 3 runs (spin-polarised, cell with vacuum, 4 steps): from 21 s (12 atoms, 64 k-points) to 79 s (32 atoms, 32 k-points) on 16 vCPUs (AMD EPYC), summing to 2.0 min.", "r²SCAN single point, 5 runs (spin-polarised): from 46 s (4 atoms, 2,592 k-points) to 2.9 min (20 atoms, 108 k-points, cell with vacuum) on 4 vCPUs, summing to 7.8 min.", "r²SCAN single point, 4 runs (spin-polarised): from 22 s (12 atoms, 144 k-points, cell with vacuum) to 99 s (32 atoms, 72 k-points, cell with vacuum) on 16 vCPUs (AMD EPYC), summing to 3.5 min.", "r²SCAN single point (24 atoms, 84 k-points, spin-polarised, cell with vacuum): 5 s on one H100 GPU.", "Together these used 2.5 vCPU-hours and 13 s of an H100.", "These runs were for 5 cuts of its faces together."]}}